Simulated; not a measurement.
{"formula": "Fe2Pt5", "space_group": "C2/c", "property": "magnetic ground state among collinear orders", "method": {"name": "r²SCAN", "program": "dft", "known_error": "On metals of V to Ni other than oxides and halides in our tests, it told rightly whether a magnet has a net moment or is an antiferromagnet in 82 of 96, made strong magnets' net moments 14% too large on average, and gave moments to 13 of 22 that have no magnetic order. Its competing phases and elements may have used any of our builds. Put on one zero, their energies agreed within 0.13 meV per atom in nine of ten, but about one magnetic run in fifty ended in another state."}, "notes": ["The moments are spins alone, and a site's is that within a sphere whose radius is about 0.4 of its atom's shortest bond.", "A label such as Pt1 counts that element's sites, in the structure's order.", "The values with spin–orbit coupling rest on a further run, with no atom moved and the spins started along c. All the others leave it out.", "Moments that are too large can reverse the polarisation's sign, as they do in iron.", "r²SCAN puts the magnetic metals Cr, Fe and Co too low in energy beside many of their compounds, so one that has been made can seem unstable, most of all where that element is among its competing phases.", "In our tests r²SCAN made most magnetic metals' net moments too large, a few by over half. A weak moment can be several times too large, and even a large one may not be real."], "caution": "Some of these results are doubtful; see the notes after them.", "structure": {"cell": {"a": 12.353, "b": 4.706, "c": 7.076, "beta": 93.64}, "sites": [["Fe", "8f", 0.078, 0.1802, 0.105], ["Pt", "4e", 0, 0.7011, 0.25], ["Pt", "8f", 0.1298, 0.3196, 0.4565], ["Pt", "8f", 0.2143, 0.1708, 0.8199]], "relaxed_in": "r²SCAN", "starting_structure": "a calculated one from the Alexandria database"}, "values": {"magnetic_order": "ferromagnetic", "kind_of_order_is_decided_in_this_method": true, "net_moment_μB_per_formula_unit": 8.5, "magnetisation_T": 0.96, "site_moments_μB": {"Fe": 3.44, "Pt1": 0.42, "Pt2": 0.41, "Pt3": 0.32}, "spin_polarisation_at_fermi_level_percent": -57, "with_spin_orbit": {"sizes_of_spin_moments_μB": {"Fe": 3.42, "Pt": {"from": 0.29, "to": 0.39}}, "net_spin_moment_μB_per_formula_unit": 8.33}, "without_it_on_the_same_k_points": {"sizes_of_spin_moments_μB": {"Fe": 3.44, "Pt": 0.37}, "net_spin_moment_μB_per_formula_unit": 8.47}, "list_of_orders": [{"order": "parallel spins", "energy_meV_per_magnetic_atom": 0}, {"order": "spins opposed in none of the Fe–Fe pairs at 2.90 Å, none at 3.82 Å and 1/3 at 4.64 Å", "energy_meV_per_magnetic_atom": 54}, {"order": "spins opposed in 1/4 of the Fe–Fe pairs at 2.90 Å, none at 3.82 Å and half at 4.64 Å", "energy_meV_per_magnetic_atom": 76}, {"order": "spins opposed in all of the Fe–Fe pairs at 2.90 Å, all at 3.82 Å and none at 4.64 Å", "energy_meV_per_magnetic_atom": 77}]}, "ground_state": {"method": "r²SCAN", "program": "dft", "energy_above_hull_meV_per_atom": 64}, "notes_on_the_results": {"notes": ["By their coarse meshes of k-points, the list's energies can be several meV off.", "The polarisation is averaged over about 0.1 eV, and is negative since it favours the minority spin.", "This is the lowest state found from 16 collinear starts. The list's distances and energies, per Fe, are from rougher runs with fewer k-points, on the structure relaxed from parallel spins. With the two compared states relaxed and with the full k-points, the best other state lies 52 meV per Fe higher. The list leaves out further states, from +103 up."]}}